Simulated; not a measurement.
{"formula": "ICl5", "space_group": "Pm", "property": "electric field gradients and quadrupole couplings", "method": {"name": "r²SCAN+rVV10", "program": "dft", "known_error": "In our tests on 74 crystals, 83 quadrupole couplings of various elements lay typically 10% from the measured ones, and within 25% four times in five, though small ones can be far off."}, "notes": ["The gradients are for atoms at rest. Vzz is the tensor's principal value of largest size. A coupling is the size of eQVzz/h, for the isotope's tabulated quadrupole moment Q (Stone, IAEA, INDC(NDS)-0833, 2021). A site's number counts its element's sites in the structure's order.", "Spin–orbit coupling is left out, which can move the gradients at and beside I. In our tests it moved some heavy elements' by next to nothing, and Bi's in Bi₂Se₃ by over half."], "caution": "Some of these results are doubtful; see the notes after them.", "values": {"sites": {"I": {"Vzz_1e21_V_per_m2": -128, "asymmetry": 0.3, "isotope": "127I", "quadrupole_coupling_size_MHz": 2137, "highest_NQR_line_MHz": 630}, "Cl1": {"Vzz_1e21_V_per_m2": 22.7, "asymmetry": 0.02, "Vzz_axis": "towards a neighbouring I", "isotope": "35Cl", "quadrupole_coupling_size_MHz": 44.8, "highest_NQR_line_MHz": 22.4}, "Cl2": {"Vzz_1e21_V_per_m2": 22.3, "asymmetry": 0.02, "Vzz_axis": "towards a neighbouring I", "isotope": "35Cl", "quadrupole_coupling_size_MHz": 44.0, "highest_NQR_line_MHz": 22.0}, "Cl3": {"Vzz_1e21_V_per_m2": 54.3, "asymmetry": 0.04, "Vzz_axis": "towards a neighbouring Cl", "isotope": "35Cl", "quadrupole_coupling_size_MHz": 107, "highest_NQR_line_MHz": 53.6}, "Cl4": {"Vzz_1e21_V_per_m2": 55.3, "asymmetry": 0.04, "Vzz_axis": "towards a neighbouring Cl", "isotope": "35Cl", "quadrupole_coupling_size_MHz": 109, "highest_NQR_line_MHz": 54.7}, "Cl5": {"Vzz_1e21_V_per_m2": 34.6, "asymmetry": 0.17, "Vzz_axis": "along b (towards a neighbouring I)", "isotope": "35Cl", "quadrupole_coupling_size_MHz": 68.4, "highest_NQR_line_MHz": 34.4}}}, "structure": {"cell": {"a": 4.783, "b": 5.113, "c": 7.735, "beta": 93.54}, "sites": [["I", "1a", 0, 0, 0], ["Cl", "1a", 0.3624, 0, 0.2399], ["Cl", "1a", 0.6213, 0, 0.7709], ["Cl", "1b", 0.1588, 0.5, 0.5831], ["Cl", "1b", 0.7664, 0.5, 0.4785], ["Cl", "1b", 0.9209, 0.5, 0.0445]], "relaxed_in": "r²SCAN+rVV10", "starting_structure": "a calculated one from the Alexandria database"}, "ground_state": {"method": "r²SCAN+rVV10", "program": "dft", "energy_above_hull_meV_per_atom": 102, "magnetic_order": "none"}, "notes_on_the_results": {"notes": ["By Löwdin's projections, Cl3's p orbital along the axis of Vzz holds 1.07 electrons, and the two across it 1.97 each on average; Cl4's p orbital along the axis of Vzz holds 1.06 electrons, and the two across it 1.97 each on average; Cl5's p orbital along the axis of Vzz holds 1.38 electrons, and the two across it 1.94 each on average. These counts move charge from anions to cations, so they compare only between sites with like neighbours, and to about 0.03 electron. In our tests such counts followed large changes of a gradient, but not always those of about 10%.", "At I, a coarser mesh of k-points may change the gradient by up to a quarter, or by 0.04 × 10²¹ V/m² where it is small.", "The remaining notes are on the crystal's structure and ground state.", "In our runs, under 1% of the halogen-rich crystals that began from a measured structure were metals without moments. So the real crystal may distort, split its valences or take moments, and have a gap, though HSE06 seldom opened one in such a metal's own structure."]}, "run_times": {"this_property": ["r²SCAN+rVV10 single point with electric field gradients, 2 runs (6 atoms): 20 s (1,040 k-points) and 41 s (2,080 k-points) on 16 vCPUs (Intel Xeon).", "r²SCAN+rVV10 single point (6 atoms, 480 k-points): 22 s on 16 vCPUs (Intel Xeon).", "Together these used 22 vCPU-minutes."]}}